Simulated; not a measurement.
{"formula": "Ba2ZnBiAs", "space_group": "P2_1/m", "property": "band gap under pressure", "method": {"name": "r²SCAN+rVV10, from cells of slightly less and more volume with the shape and atoms relaxed, at 0 K", "program": "dft", "known_error": "In our tests of r²SCAN on nine mostly stiff crystals without moments, the gap's dE/d ln V was on average 1.0 eV from the measured one and its dE/dP 7 meV per GPa, though a soft crystal's error per GPa can be many times that."}, "notes": ["The slopes leave out spin–orbit coupling, which can change them.", "The remaining notes are on the crystal's structure and ground state.", "Without spin–orbit coupling, the gap in r²SCAN+rVV10 of a compound of Pb, Bi or Po can be far wider than the real one, as it is in PbTe and Bi₂Te₃.", "With spin–orbit coupling a gap in r²SCAN+rVV10 is usually too narrow, so it needn't be nearer the real one than the gap without."], "values": {"gap_slope_with_pressure_meV_per_GPa": -57.5, "gap_slope_with_log_volume_eV": 1.67, "least_direct_gap_slope_with_log_volume_eV": 1.67, "hydrostatic_bulk_modulus_GPa": 29.0}, "structure": {"cell": {"a": 7.86, "b": 4.691, "c": 10.046, "beta": 106.4}, "sites": [["Ba", "2e", 0.1993, 0.25, 0.3982], ["Ba", "2e", 0.2369, 0.25, 0.9682], ["Zn", "2e", 0.5179, 0.25, 0.7378], ["Bi", "2e", 0.6798, 0.25, 0.3036], ["As", "2e", 0.8286, 0.25, 0.8261]], "relaxed_in": "r²SCAN+rVV10", "starting_structure": "a calculated one from the Alexandria database"}, "ground_state": {"method": "r²SCAN+rVV10", "program": "dft", "energy_above_hull_meV_per_atom": 26, "band_gap_eV": 0.48, "band_gap_with_spin_orbit_eV": 0.36, "magnetic_order": "none"}, "notes_on_the_results": {"notes": ["With 2% less and more volume (steps of 0.02 in ln V), and the shape and atoms relaxed, the pressure changes by +0.60 and −0.56 GPa, which is a bulk modulus of 29.0 GPa. Each 1% of volume changes a by 0.51%, b by 0.18% and c by 0.38%, and the angles too.", "The r²SCAN+rVV10 gap changes by −34 meV when squeezed and by +33 meV when stretched, so dE/d ln V is 1.67 eV and dE/dP is −57.5 meV per GPa.", "The gap stays direct, so the least direct gap has nearly the same slope."]}, "run_times": {"this_property": ["r²SCAN+rVV10 relaxation in a fixed cell, 9 runs (10 atoms, 120 k-points): from 12 s (1 step) to 31 s (4 steps) on 16 vCPUs, summing to 3.2 min.", "r²SCAN+rVV10 single point with band energies, 3 runs (10 atoms): from 8 s (60 k-points, bands at 34 k-points) to 13 s (72 k-points, bands at 54 k-points) on 16 vCPUs (AMD EPYC), summing to 31 s.", "Together these used 60 vCPU-minutes."]}}